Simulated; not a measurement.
{"material": "amorphous C₅₈Si₁₆N₁₄H₁₂ at 2.920 g/cm³", "nominal_atomic_percent": {"C": 58.0, "H": 12.0, "N": 14.0, "Si": 16.0}, "how_its_cells_were_made": "Learned potentials (NEPs) cooled 6 melts of about 108 atoms (starting temperature 4000 K) at 35 K/ps, at the stated density. Of several coolings of each, the amorphous one of lowest energy was annealed by the learned potential PET-MAD. The amorphous ones were 4 from NEP89. VASP, in r²SCAN+rVV10 without spin, then relaxed each glass's atoms at 0 K. Springs hindered gas molecules from forming while it was hot. The density is an input. So fast a quench leaves far more dangling bonds than a real film has, and the composition may really crystallise or unmix.", "caution": "Some of these results are doubtful; see the notes after them.", "cells": 4, "density": {"method": "It's an input.", "g_per_cm3": 2.92}, "pressure": {"method": "The static pressure at that density, in r²SCAN+rVV10 by our DFT code.", "known_error": "It was within 1.5 GPa of VASP's in 19 films. It depends on the quench, and isn't a prediction of a deposited film's stress.", "caution": "Some of these results are doubtful; see the notes after them.", "gpa": 13.1, "notes_on_the_results": {"caution": ["At this density the quenched network is strongly compressed, so the values below aren't those of a film that is free of stress."]}}, "thermal_conductivity": {"method": "Calculated by the harmonic theory of Allen and Feldman, in r²SCAN+rVV10 without spin, by our plane-wave PAW DFT code. That relaxed each cell's atoms again at its volume, to 0.003 eV/Å, and found its force constants by perturbation theory, at 500 eV and the k-point (¼, ¼, ¼). They were interpolated to 4×4×4 wavevectors. The long-ranged forces of the Born charges are left out in every cell, where the filled and empty levels at that k-point, which may be a defect's, lie within 0.5 eV, and the levels there are smeared by 0.05 eV. A mode's diffusivity sums its couplings to the others by the heat flux, and we gave that sum's delta function a Gaussian's standard deviation of 2.4 to 2.5 meV, which is four spacings of the lower half of the modes. The modes have Bose–Einstein statistics, and the structure is frozen at every temperature. Anharmonicity, the long free paths of sound waves, any electrons' heat and a film's interfaces are left out.", "known_error": "It failed its check, and can read far too low. For 17 films of silicon nitride, silicon and carbon at room temperature, it gave a median 0.7 of the measured value, and 0.4 to 1.0 for eight in ten. It told them apart no better than one constant does. Hydrogenated silicon came out at a third of the measured value, and a bulk diamond-like carbon at under a tenth. Three carbon films read 0.8 to 1.5 at room temperature, and 0.4 to 0.9 at 100 K.", "numerical_tests": "In tests on ten networks' cells, more k-points moved the value at 300 K by 1% or less, and the Born charges' forces by up to 3%. Twice the atoms raised silicon's by 11%. VASP's force constants, with our own sum, agreed within about 1% in one cell.", "cautions": ["Some of these results are doubtful; see the notes after them."], "at_300_k_w_per_m_k": 1.45, "its_standard_error_over_the_cells": 0.02, "by_cell_at_300_k_w_per_m_k": {"1": 1.45, "2": 1.49, "3": 1.4, "4": 1.45}, "thermal_diffusivity_at_300_k_mm2_per_s": 0.686, "by_temperature_w_per_m_k": {"100 K": 0.441, "150 K": 0.763, "200 K": 1.04, "250 K": 1.27, "300 K": 1.45, "400 K": 1.71, "500 K": 1.87, "600 K": 1.98}, "notes_on_the_results": {"cautions": ["In every cell, halving or doubling the Gaussian changes the value at 100 K by 19 to 27%."]}}, "minimum_thermal_conductivity": {"method": "Cahill and Pohl's formula, for comparison, with the speeds of sound from Voigt's averages of VASP's r²SCAN+rVV10 elastic constants. For those a learned potential proposed how the ions follow a strain.", "known_error": "For 17 films, the value at 300 K was a median 0.75 of the measured one, and 0.55 to 1.5 for eight in ten. It told them apart no better than one constant does.", "longitudinal_and_transverse_speeds_km_per_s": [12.0, 6.86], "at_300_k_w_per_m_k": 1.9, "at_high_temperature_w_per_m_k": 3.7}, "thermodynamics": {"method": "Our harmonic sums over the same r²SCAN+rVV10 modes of our DFT code, at constant volume.", "known_error": "They weren't checked against measurements. They leave out anharmonicity, expansion, the glass transition and the configurational entropy.", "heat_capacity_j_per_g_k": {"100 K": 0.126, "150 K": 0.272, "200 K": 0.428, "250 K": 0.581, "300 K": 0.725, "400 K": 0.968, "500 K": 1.15, "600 K": 1.29}, "vibrational_entropy_at_300_k_j_per_k_and_mole_of_atoms": 6.2, "zero_point_energy_mev_per_atom": 166.0}, "vibrations": {"method": "Our sums over the same harmonic r²SCAN+rVV10 modes and Allen–Feldman diffusivities of our DFT code, with the cells pooled. A participation ratio is 1 where all atoms share a mode's energy equally.", "known_error": "They weren't checked against measurements. In four cells of various glasses, VASP's wavenumbers agreed within about 5 cm⁻¹ (root mean square). So small a cell describes the lowest band poorly, and overstates a localised mode's participation ratio.", "columns": ["per cent of the modes", "their mean diffusivity in mm²/s", "per cent of the conductivity at 300 K", "their mean participation ratio at Γ"], "by_wavenumber_per_cm": {"0 to 200": [3.2, 1.85, 21.3, 0.3], "200 to 400": [14.9, 0.829, 38.5, 0.36], "400 to 600": [15.7, 0.632, 23.5, 0.42], "600 to 800": [16.2, 0.432, 11.2, 0.39], "800 to 1000": [15.3, 0.274, 4.1, 0.26], "1000 to 1200": [13.0, 0.159, 1.2, 0.2], "1200 to 1400": [10.2, 0.077, 0.2, 0.14], "1400 to 1600": [5.2, 0.043, 0.0, 0.08], "1600 to 1800": [2.2, 0.029, 0.0, 0.06], "2000 to 2200": [0.2, 0.0, 0.0, 0.01], "2200 to 2400": [0.2, 0.0, 0.0, 0.01], "2400 to 2600": [0.1, 0.0, 0.0, 0.01], "2600 to 2800": [0.2, 0.002, 0.0, 0.01], "2800 to 3000": [0.8, 0.0, 0.0, 0.01], "3000 to 3200": [1.5, 0.0, 0.0, 0.01], "3200 to 3400": [0.7, 0.0, 0.0, 0.01], "3400 to 3600": [0.4, 0.0, 0.0, 0.01]}}, "notes_on_the_results": {"caution": ["Some or all of this glass's cells have partly unmixed, into domains about as wide as a cell. So the values can depend on the cell's size, and needn't be a uniform glass's."], "remarks": ["2 of the 6 melts ended with crystallites or stacked layers, and are left out."]}, "run_times": ["r²SCAN+rVV10 relaxation, perturbation theory and Allen–Feldman sums in our DFT code, 4 runs (107 to 110 atoms): 368 to 435 s each on 16 vCPUs (AMD EPYC)."]}